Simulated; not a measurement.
{"formula": "Ag2GaBSe4", "space_group": "I-4", "property": "lattice thermal conductivity", "of": {"temperature_K": 600}, "method": {"name": "the phonons' Boltzmann equation with three-phonon, four-phonon and isotope scattering, and wave-like tunnelling between branches, on forces from r²SCAN", "program": "The DFT code, phono3py 4.13 and FourPhonon 1.3, with our own scripts for the force constants", "known_error": "In our tests near 300 K, some in PBEsol, crystals that were too anharmonic for this method or had imaginary modes came out at 0.3 to 4 times the measured value."}, "notes": ["The crystal is taken as perfectly ordered, and any mixing of its elements on one kind of site, as in a solid solution, would usually lower the conductivity, and greatly if their masses differ widely.", "An element's sites are numbered in the order in which the structure lists them.", "Wavevectors q are in the reciprocal axes of the conventional cell.", "The remaining notes are on the crystal's structure and ground state.", "r²SCAN puts Cu's and Ag's filled d levels too high, so such a compound's gap is typically 0.6 to 1.1 eV too narrow, and can close."], "caution": "Some of these results are doubtful; see the notes after them.", "structure": {"cell": {"a": 5.883, "c": 10.154}, "sites": [["Ag", "2a", 0, 0, 0], ["Ag", "2c", 0, 0.5, 0.25], ["Ga", "2b", 0, 0, 0.5], ["B", "2d", 0, 0.5, 0.75], ["Se", "8g", 0.1935, 0.2786, 0.6366]], "relaxed_in": "r²SCAN", "starting_structure": "a calculated one from the Alexandria database"}, "values": {"conductivity_W_per_m_K": null}, "ground_state": {"method": "r²SCAN", "program": "dft", "energy_above_hull_meV_per_atom": 29, "magnetic_order": "none"}, "notes_on_the_results": {"notes": ["The conductivity isn't settled, since at 600 K the calculated widths of its phonons are on average 11.4% of their frequencies, and we trust this perturbation theory only up to 8%. The fitted force constants give no imaginary phonon.", "The solution itself came to 0.44 W/(m K), as a mean over directions. That and the figures below may be far off, and count as no values. In our tests, crystals that were too anharmonic mostly came out at 0.4 to 0.9 times their measured conductivities, but CuI at 4 times. The force constants were fitted to the forces in 178 randomly displaced supercells, with Born charges found by perturbation theory with r²SCAN.", "By direction, the solution came to 0.47 W/(m K) in the plane of a and b, and 0.37 along c.", "The heat capacity is 1.84 MJ/(m³ K). In displacements as large as classical thermal motion's, the cubic forces are 28% of the harmonic ones. The strongest bonds set that figure, which says little of a loosely held atom. Over all the modes, most of which carry little heat, the phonons' widths are on average 11.4% of their frequencies. Four-phonon collisions make 39% of the scattering of those that carry the heat.", "Half of the heat is carried by phonons below 37 cm⁻¹, and nine tenths below 135, in a spectrum that reaches 561 and whose widest gap runs from 261 to 508. Half is carried by free paths of over 1.5 nm, in modes that hold 2.6% of the heat capacity. Half is carried by phonons that are faster than 1.3 km/s, and half by those that live longer than 1.4 ps. These medians follow whichever modes still carry the heat, so more scattering can raise them.", "By frequency, in steps of 20 cm⁻¹ from zero, the shares of the heat are 13, 43, 21, 4, 3, 4, 3, 2, 2 and 2%, with 4% above 200. By branch, counted from the lowest at each wavevector, the first 6 carry 14, 21, 18, 7, 16 and 3%, and the other 18 together 20%.", "These are the 8 modes with the largest shares of the heat on this mesh of 1,210 wavevectors, each with its number of equivalent wavevectors, its frequency, speed and lifetime, and their joint share: branch 3 at q = (1/11, 0, 0), ×4, 21 cm⁻¹, 3.9 km/s, 4.3 ps, 4.0%; branch 3 at q = (0, 0, 1/5), ×2, 23 cm⁻¹, 3.3 km/s, 7.0 ps, 3.3%; branch 2 at q = (1/11, 0, 0), ×4, 11 cm⁻¹, 2.1 km/s, 12 ps, 3.2%; branch 5 at q = (1/11, 1/11, 0), ×4, 31 cm⁻¹, 3.7 km/s, 3.3 ps, 2.4%; branch 5 at q = (1/11, 1/11, 1/5), ×8, 42 cm⁻¹, 3.0 km/s, 1.8 ps, 1.8%; branch 5 at q = (1/11, 0, 1/5), ×8, 36 cm⁻¹, 2.8 km/s, 1.7 ps, 1.7%; branch 2 at q = (1/11, 1/11, 0), ×4, 13 cm⁻¹, 1.7 km/s, 9.5 ps, 1.4%; branch 5 at q = (1/11, 2/11, 0), ×4, 46 cm⁻¹, 3.6 km/s, 2.4 ps, 1.4%. The modes nearest Γ also stand for the longer waves that the mesh misses, so their shares, and those of the lowest frequencies, depend on the mesh. The four-phonon rates are sampled at random, so the lifetime and share of a mode that is scattered mostly that way can be far off.", "It would be 41% higher without four-phonon scattering, the same with one isotope of each element, and 1% lower by relaxation times, which treat every collision as resisting the flow. Tunnelling between modes gives 51% of it, or 0.22 W/(m K), which is left out of the shares of the heat above. Our own correction for the longest sound waves, which phono3py's mesh samples poorly, gives 4% of the conductivity. In grains of 100 nm, whose walls scatter every phonon, it is 0.43 W/(m K), or 98% as much. Of the heat in those grains, tunnelling aside, half is carried below 38 cm⁻¹ and nine tenths below 141, and the lowest three branches carry 52%. With the bulk crystal's tunnelling, the conductivity within such a grain is 0.46 W/(m K) along a, 0.46 along b and 0.36 along c. Tunnelling isn't calculated again for the mean values without four-phonon scattering, with one isotope of each element and in grains, but is held at 0.22 W/(m K).", "By the fitted force constants, the lowest optical mode at Γ is 23 cm⁻¹, moving the atoms mostly perpendicular to c, with 65% of its kinetic energy on Ag (37% on Ag2 and 28% on Ag1) and 31% on Se; and the lowest mode of the waves that double the cell, at the zone-boundary point q = (0, 0, 1), is 27 cm⁻¹, moving the atoms mostly perpendicular to c, with 67% of its kinetic energy on Ag (42% on Ag2 and 25% on Ag1) and 33% on Se. Under 40 cm⁻¹ the fit can be off by tens of cm⁻¹, and can hide a weak instability.", "At 600 K its phonons are strongly damped. Heat then also shifts their frequencies, which is left out, and can change the value by a third or more.", "A separate calculation of its harmonic spectrum, by frozen waves, found no imaginary mode at its own wavevectors."]}, "run_times": {"this_property": ["Drawing of randomly displaced supercells: 1 s on 4 vCPUs (AMD EPYC).", "r²SCAN single point, 64 runs: from 9 s to 30 s (both of those: 40 atoms, 9 k-points) on 16 vCPUs, summing to 17 min.", "r²SCAN single point, 118 runs: from 18 s (24 atoms, 9 k-points) to 56 s (32 atoms, 12 k-points) on 4 vCPUs, summing to 66 min.", "r²SCAN DFPT permittivity and Born charges with their ground state (8 atoms, 128 k-points, 432-point k-mesh for the density and further k-points of its own for the field's response): 3.4 min on 4 vCPUs (Intel Xeon 6975P-C).", "phono3py and FourPhonon, phonon Boltzmann transport with three-phonon scattering and randomly sampled four-phonon processes, after a fit of force constants to given forces (8 atoms, 1,210 three-phonon q-points): 2.4 min on 16 vCPUs (Intel Xeon).", "Together these used 9.9 vCPU-hours."]}}